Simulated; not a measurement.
{"series": "Responses to fields and strains: Hf0.5Zr0.5O2 with 2 Sc on cation sites, 1 anion vacancy and n uncompensated anion vacancies, in a cell of 32 formula units, stress-free", "what_changes": "the number n", "about": "These values are gathered from the members' own records, and the series may have further members that aren't given here. A pair of members is compared in the methods that have both. The methods disagree on it if two put it in opposite orders, each by more than any stated margin, and it's otherwise too close to tell if one is within that margin. Signs are counted likewise. A percentage is null where the mean size is within the margin. Agreement between methods doesn't show that they're right.", "quantities": [{"quantity": "the polar phase's mean static permittivity", "methods_and_checks": ["DFT, for one domain at 0 K, from structures that the learned potential PET-MAD proposed. Each functional has its own relaxations. Against measurements, the static permittivity of stress-free cells in r²SCAN+rVV10 had errors of −31 to +145% (8 values) in HfO2 and its alloys and −11 to +27% (6 values) in ZrO2 and its alloys."], "members": [{"member": "n = 0 (Hf15Zr15Sc2O63)", "r²SCAN+rVV10": 22.7, "r²SCAN": 23.4, "PBEsol": 24.0, "LDA": 22.6, "HSE06": 22.4}, {"member": "n = 1 (Hf15Zr15Sc2O62)", "r²SCAN+rVV10": 22.9, "r²SCAN": 23.5, "PBEsol": 24.2, "LDA": 22.9, "HSE06": 22.6}, {"member": "n = 2 (Hf15Zr15Sc2O61)", "r²SCAN+rVV10": 23.1, "r²SCAN": 23.7, "PBEsol": 24.4, "LDA": 23.2, "HSE06": 22.7}], "agreement": {"margin": 0.2, "all methods": {"on_each_member's_sign": {"agree": 3, "disagree": 0}, "on_each_pair's_order": {"agree": 1, "disagree": 0, "too_close_to_tell": 2}}, "r²SCAN against r²SCAN+rVV10": {"on_each_member's_sign": {"agree": 3, "disagree": 0}, "on_each_pair's_order": {"agree": 1, "disagree": 0, "too_close_to_tell": 2}, "mean_difference": 0.633, "mean_absolute_difference_as_percent_of_the_mean_size": 2.8, "mean_absolute_difference_in_changes_between_members_as_percent_of_their_mean_size": 25.0}, "PBEsol against r²SCAN+rVV10": {"on_each_member's_sign": {"agree": 3, "disagree": 0}, "on_each_pair's_order": {"agree": 1, "disagree": 0, "too_close_to_tell": 2}, "mean_difference": 1.3, "mean_absolute_difference_as_percent_of_the_mean_size": 5.7, "mean_absolute_difference_in_changes_between_members_as_percent_of_their_mean_size": 0.0}, "LDA against r²SCAN+rVV10": {"on_each_member's_sign": {"agree": 3, "disagree": 0}, "on_each_pair's_order": {"agree": 1, "disagree": 0, "too_close_to_tell": 2}, "mean_difference": 0.0, "mean_absolute_difference_as_percent_of_the_mean_size": 0.3, "mean_absolute_difference_in_changes_between_members_as_percent_of_their_mean_size": 50.0}, "HSE06 against r²SCAN+rVV10": {"on_each_member's_sign": {"agree": 3, "disagree": 0}, "on_each_pair's_order": {"agree": 1, "disagree": 0, "too_close_to_tell": 2}, "mean_difference": -0.333, "mean_absolute_difference_as_percent_of_the_mean_size": 1.5, "mean_absolute_difference_in_changes_between_members_as_percent_of_their_mean_size": 25.0}}}, {"quantity": "the polar phase's e33, in C/m²", "methods_and_checks": ["DFT, for one domain at 0 K, from structures that the learned potential PET-MAD proposed. Each functional has its own relaxations. Signs are for an axis along the polarisation, as counted from the fluorite structure. This quantity wasn't checked against measurements in HfO2 or ZrO2."], "members": [{"member": "n = 0 (Hf15Zr15Sc2O63)", "r²SCAN+rVV10": -1.32, "r²SCAN": -1.17, "PBEsol": -1.26, "LDA": -1.43, "HSE06": -1.15}, {"member": "n = 1 (Hf15Zr15Sc2O62)", "r²SCAN+rVV10": -1.51, "r²SCAN": -1.35, "PBEsol": -1.45, "LDA": -1.64, "HSE06": -1.3}, {"member": "n = 2 (Hf15Zr15Sc2O61)", "r²SCAN+rVV10": -1.66, "r²SCAN": -1.48, "PBEsol": -1.59, "LDA": -1.81, "HSE06": -1.41}], "agreement": {"margin": 0.015, "all methods": {"on_each_member's_sign": {"agree": 3, "disagree": 0}, "on_each_pair's_order": {"agree": 3, "disagree": 0}}, "r²SCAN against r²SCAN+rVV10": {"on_each_member's_sign": {"agree": 3, "disagree": 0}, "on_each_pair's_order": {"agree": 3, "disagree": 0}, "mean_difference": 0.163, "mean_absolute_difference_as_percent_of_the_mean_size": 10.9, "mean_absolute_difference_in_changes_between_members_as_percent_of_their_mean_size": 8.8}, "PBEsol against r²SCAN+rVV10": {"on_each_member's_sign": {"agree": 3, "disagree": 0}, "on_each_pair's_order": {"agree": 3, "disagree": 0}, "mean_difference": 0.0633, "mean_absolute_difference_as_percent_of_the_mean_size": 4.2, "mean_absolute_difference_in_changes_between_members_as_percent_of_their_mean_size": 2.9}, "LDA against r²SCAN+rVV10": {"on_each_member's_sign": {"agree": 3, "disagree": 0}, "on_each_pair's_order": {"agree": 3, "disagree": 0}, "mean_difference": -0.13, "mean_absolute_difference_as_percent_of_the_mean_size": 8.7, "mean_absolute_difference_in_changes_between_members_as_percent_of_their_mean_size": 11.8}, "HSE06 against r²SCAN+rVV10": {"on_each_member's_sign": {"agree": 3, "disagree": 0}, "on_each_pair's_order": {"agree": 3, "disagree": 0}, "mean_difference": 0.21, "mean_absolute_difference_as_percent_of_the_mean_size": 14.0, "mean_absolute_difference_in_changes_between_members_as_percent_of_their_mean_size": 23.5}}}, {"quantity": "the polar phase's d33 with its plane clamped, in pm/V", "methods_and_checks": ["DFT, for one domain at 0 K, from structures that the learned potential PET-MAD proposed. Each functional has its own relaxations. Signs are for an axis along the polarisation, as counted from the fluorite structure. This quantity wasn't checked against measurements in HfO2 or ZrO2."], "members": [{"member": "n = 0 (Hf15Zr15Sc2O63)", "r²SCAN+rVV10": -3.36, "r²SCAN": -2.98, "PBEsol": -3.34, "LDA": -3.65, "HSE06": -2.86}, {"member": "n = 1 (Hf15Zr15Sc2O62)", "r²SCAN+rVV10": -3.99, "r²SCAN": -3.56, "PBEsol": -3.99, "LDA": -4.4, "HSE06": -3.32}, {"member": "n = 2 (Hf15Zr15Sc2O61)", "r²SCAN+rVV10": -4.53, "r²SCAN": -4.01, "PBEsol": -4.55, "LDA": -5.05, "HSE06": -3.68}], "agreement": {"margin": 0.05, "all methods": {"on_each_member's_sign": {"agree": 3, "disagree": 0}, "on_each_pair's_order": {"agree": 3, "disagree": 0}}, "r²SCAN against r²SCAN+rVV10": {"on_each_member's_sign": {"agree": 3, "disagree": 0}, "on_each_pair's_order": {"agree": 3, "disagree": 0}, "mean_difference": 0.443, "mean_absolute_difference_as_percent_of_the_mean_size": 11.2, "mean_absolute_difference_in_changes_between_members_as_percent_of_their_mean_size": 12.0}, "PBEsol against r²SCAN+rVV10": {"on_each_member's_sign": {"agree": 3, "disagree": 0}, "on_each_pair's_order": {"agree": 3, "disagree": 0}, "mean_difference": 0.0, "mean_absolute_difference_as_percent_of_the_mean_size": 0.3, "mean_absolute_difference_in_changes_between_members_as_percent_of_their_mean_size": 3.4}, "LDA against r²SCAN+rVV10": {"on_each_member's_sign": {"agree": 3, "disagree": 0}, "on_each_pair's_order": {"agree": 3, "disagree": 0}, "mean_difference": -0.407, "mean_absolute_difference_as_percent_of_the_mean_size": 10.3, "mean_absolute_difference_in_changes_between_members_as_percent_of_their_mean_size": 19.7}, "HSE06 against r²SCAN+rVV10": {"on_each_member's_sign": {"agree": 3, "disagree": 0}, "on_each_pair's_order": {"agree": 3, "disagree": 0}, "mean_difference": 0.673, "mean_absolute_difference_as_percent_of_the_mean_size": 17.0, "mean_absolute_difference_in_changes_between_members_as_percent_of_their_mean_size": 29.9}}}, {"quantity": "the tetragonal phase's mean static permittivity", "methods_and_checks": ["DFT, for one domain at 0 K, from structures that the learned potential PET-MAD proposed. Each functional has its own relaxations. Against measurements, the static permittivity of stress-free cells in r²SCAN+rVV10 had errors of −31 to +145% (8 values) in HfO2 and its alloys and −11 to +27% (6 values) in ZrO2 and its alloys."], "members": [{"member": "n = 0 (Hf15Zr15Sc2O63)", "r²SCAN+rVV10": 57.0, "r²SCAN": 81.7, "PBEsol": 62.0, "LDA": 43.6, "HSE06": 62.4}, {"member": "n = 1 (Hf15Zr15Sc2O62)", "note": "In r²SCAN, PBEsol and HSE06 the tetragonal cell has distorted with the cell's own period, and only 67 to 71% of the Hf and Zr that could have eight bonds keep them. That can halve its permittivity. The other methods are in a less distorted form. The tetragonal phase's ions don't respond linearly to fields of ±1 MV/cm in r²SCAN+rVV10, so its linear values may hold only for much smaller ones.", "r²SCAN+rVV10": 43.4, "r²SCAN": 45.2, "PBEsol": 44.3, "LDA": 47.9, "HSE06": 38.4}, {"member": "n = 2 (Hf15Zr15Sc2O61)", "note": "In r²SCAN+rVV10, r²SCAN, PBEsol and HSE06 the tetragonal cell has distorted with the cell's own period, and only 64 to 75% of the Hf and Zr that could have eight bonds keep them. That can halve its permittivity. The other methods are in a less distorted form.", "r²SCAN+rVV10": 41.2, "r²SCAN": 48.8, "PBEsol": 42.6, "LDA": 43.6, "HSE06": 42.2}], "agreement": {"margin": 0.4, "all methods": {"on_each_member's_sign": {"agree": 3, "disagree": 0}, "on_each_pair's_order": {"agree": 0, "disagree": 2, "too_close_to_tell": 1}}, "r²SCAN against r²SCAN+rVV10": {"on_each_member's_sign": {"agree": 3, "disagree": 0}, "on_each_pair's_order": {"agree": 2, "disagree": 1}, "mean_difference": 11.4, "mean_absolute_difference_as_percent_of_the_mean_size": 24.1, "mean_absolute_difference_in_changes_between_members_as_percent_of_their_mean_size": 144.9}, "PBEsol against r²SCAN+rVV10": {"on_each_member's_sign": {"agree": 3, "disagree": 0}, "on_each_pair's_order": {"agree": 3, "disagree": 0}, "mean_difference": 2.43, "mean_absolute_difference_as_percent_of_the_mean_size": 5.2, "mean_absolute_difference_in_changes_between_members_as_percent_of_their_mean_size": 25.9}, "LDA against r²SCAN+rVV10": {"on_each_member's_sign": {"agree": 3, "disagree": 0}, "on_each_pair's_order": {"agree": 1, "disagree": 1, "too_close_to_tell": 1}, "mean_difference": -2.17, "mean_absolute_difference_as_percent_of_the_mean_size": 14.3, "mean_absolute_difference_in_changes_between_members_as_percent_of_their_mean_size": 113.3}, "HSE06 against r²SCAN+rVV10": {"on_each_member's_sign": {"agree": 3, "disagree": 0}, "on_each_pair's_order": {"agree": 2, "disagree": 1}, "mean_difference": 0.467, "mean_absolute_difference_as_percent_of_the_mean_size": 8.1, "mean_absolute_difference_in_changes_between_members_as_percent_of_their_mean_size": 65.8}}}, {"quantity": "the monoclinic phase's mean static permittivity", "methods_and_checks": ["DFT, for one domain at 0 K, from structures that the learned potential PET-MAD proposed. Each functional has its own relaxations. Against measurements, the static permittivity of stress-free cells in r²SCAN+rVV10 had errors of −31 to +145% (8 values) in HfO2 and its alloys and −11 to +27% (6 values) in ZrO2 and its alloys."], "members": [{"member": "n = 0 (Hf15Zr15Sc2O63)", "r²SCAN+rVV10": 18.2, "r²SCAN": 18.6, "PBEsol": 19.1, "LDA": 18.1, "HSE06": 17.9}, {"member": "n = 1 (Hf15Zr15Sc2O62)", "r²SCAN+rVV10": 18.3, "r²SCAN": 18.6, "PBEsol": 19.3, "LDA": 18.3, "HSE06": 17.9}, {"member": "n = 2 (Hf15Zr15Sc2O61)", "r²SCAN+rVV10": 18.3, "r²SCAN": 18.6, "PBEsol": 19.3, "LDA": 18.4, "HSE06": 17.8}], "agreement": {"margin": 0.2, "all methods": {"on_each_member's_sign": {"agree": 3, "disagree": 0}, "on_each_pair's_order": {"agree": 0, "disagree": 0, "too_close_to_tell": 3}}, "r²SCAN against r²SCAN+rVV10": {"on_each_member's_sign": {"agree": 3, "disagree": 0}, "on_each_pair's_order": {"agree": 0, "disagree": 0, "too_close_to_tell": 3}, "mean_difference": 0.333, "mean_absolute_difference_as_percent_of_the_mean_size": 1.8, "mean_absolute_difference_in_changes_between_members_as_percent_of_their_mean_size": null}, "PBEsol against r²SCAN+rVV10": {"on_each_member's_sign": {"agree": 3, "disagree": 0}, "on_each_pair's_order": {"agree": 0, "disagree": 0, "too_close_to_tell": 3}, "mean_difference": 0.967, "mean_absolute_difference_as_percent_of_the_mean_size": 5.3, "mean_absolute_difference_in_changes_between_members_as_percent_of_their_mean_size": null}, "LDA against r²SCAN+rVV10": {"on_each_member's_sign": {"agree": 3, "disagree": 0}, "on_each_pair's_order": {"agree": 0, "disagree": 0, "too_close_to_tell": 3}, "mean_difference": 0.0, "mean_absolute_difference_as_percent_of_the_mean_size": 0.4, "mean_absolute_difference_in_changes_between_members_as_percent_of_their_mean_size": null}, "HSE06 against r²SCAN+rVV10": {"on_each_member's_sign": {"agree": 3, "disagree": 0}, "on_each_pair's_order": {"agree": 0, "disagree": 0, "too_close_to_tell": 3}, "mean_difference": -0.4, "mean_absolute_difference_as_percent_of_the_mean_size": 2.2, "mean_absolute_difference_in_changes_between_members_as_percent_of_their_mean_size": null}}}]}